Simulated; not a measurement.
{"series": "Exchange of Cl in NiCl2 with a co-reactant, in the gas", "what_changes": "the co-reactant", "about": "These values are gathered from the members' own records, and the series may have further members that aren't given here. A pair of members is compared in the methods that have both. The methods disagree on it if two put it in opposite orders, each by more than any stated margin, and it's otherwise too close to tell if one is within that margin. Signs are counted likewise. A percentage is null where the mean size is within the margin. Agreement between methods doesn't show that they're right.", "quantities": [{"quantity": "the reaction's enthalpy at 298 K, in kJ/mol", "methods_and_checks": ["Single points, in Gaussian bases, on PBE0-D3(BJ) structures, with shared vibrational and spin–orbit terms. CCSD(T) is in a triple-zeta basis, with MP2's correction to quadruple zeta. A member may never have been made. The check that follows covers only the members that are marked as within it. On 30 measured exchange enthalpies (nearly all the mean, per ligand, of replacing all of a centre's halides, methyls or hydrides with HF or water), ωB97M-V is off by a mean of 5 kJ/mol (11%), and passes the marks that were set beforehand."], "members": [{"member": "H2, which leaves H on the centre and gives H–Cl", "note": "The DFT code warned of NiCl2 in CCSD(T) (reference not lowest), so that method's value is less sure. CCSD(T) is unsure for NiHCl, whose T1 diagnostic is 0.043. Its own record has more doubts.", "ωB97M-V": 133.0, "PBE0-D3(BJ)": 135.6, "r²SCAN-D4": 150.3, "ωB97M(2)": 140.7, "CCSD(T)": 138.3}, {"member": "SiH4, which leaves H on the centre and gives SiH3–Cl", "note": "The DFT code warned of NiCl2 in CCSD(T) (reference not lowest), so that method's value is less sure. CCSD(T) is unsure for NiHCl, whose T1 diagnostic is 0.043. Its own record has more doubts.", "ωB97M-V": 59.2, "PBE0-D3(BJ)": 63.8, "r²SCAN-D4": 72.9, "ωB97M(2)": 68.7, "CCSD(T)": 65.6}, {"member": "NH3, which leaves NH2 on the centre and gives H–Cl", "note": "The DFT code warned of NiCl2 in CCSD(T) (reference not lowest), so that method's value is less sure. CCSD(T) is unsure for NiCl(NH2), whose T1 diagnostic is 0.043. Its own record has more doubts.", "ωB97M-V": 83.2, "PBE0-D3(BJ)": 81.6, "r²SCAN-D4": 83.8, "ωB97M(2)": 75.7, "CCSD(T)": 78.1}], "agreement": {"margin": 4.0, "all methods": {"on_each_member's_sign": {"agree": 3, "disagree": 0}, "on_each_pair's_order": {"agree": 3, "disagree": 0}}, "PBE0-D3(BJ) against ωB97M-V": {"on_each_member's_sign": {"agree": 3, "disagree": 0}, "on_each_pair's_order": {"agree": 3, "disagree": 0}, "mean_difference": 1.87, "mean_absolute_difference_as_percent_of_the_mean_size": 3.2, "mean_absolute_difference_in_changes_between_members_as_percent_of_their_mean_size": 8.4}, "r²SCAN-D4 against ωB97M-V": {"on_each_member's_sign": {"agree": 3, "disagree": 0}, "on_each_pair's_order": {"agree": 3, "disagree": 0}, "mean_difference": 10.5, "mean_absolute_difference_as_percent_of_the_mean_size": 11.5, "mean_absolute_difference_in_changes_between_members_as_percent_of_their_mean_size": 22.6}, "ωB97M(2) against ωB97M-V": {"on_each_member's_sign": {"agree": 3, "disagree": 0}, "on_each_pair's_order": {"agree": 3, "disagree": 0}, "mean_difference": 3.23, "mean_absolute_difference_as_percent_of_the_mean_size": 9.0, "mean_absolute_difference_in_changes_between_members_as_percent_of_their_mean_size": 23.0}, "CCSD(T) against ωB97M-V": {"on_each_member's_sign": {"agree": 3, "disagree": 0}, "on_each_pair's_order": {"agree": 3, "disagree": 0}, "mean_difference": 2.2, "mean_absolute_difference_as_percent_of_the_mean_size": 6.1, "mean_absolute_difference_in_changes_between_members_as_percent_of_their_mean_size": 15.6}}}, {"quantity": "the saddle point's enthalpy over the separate reactants at 298 K, in kJ/mol", "methods_and_checks": ["Single points, in Gaussian bases, on PBE0-D3(BJ) structures, with shared vibrational and spin–orbit terms. CCSD(T) is in a triple-zeta basis, with MP2's correction to quadruple zeta. A member may never have been made. The check that follows covers only the members that are marked as within it. A check on 9 measured activation energies (of β-hydride elimination from alkyls of B, Al and Ga, and of the decay of SiH4, Si2H6 and GeH4) missed its marks, as only 5 gave a saddle in PBE0. With ωB97M-V added for such saddles, 9 of the same cases give one, and ωB97M-V is off by a mean of 10 kJ/mol (6.3%), and most on Si2H6, whose saddle lies under its products. Its changes between like molecules are 83% off, and too few are clear for a verdict. Any complex of the two reactants isn't calculated here. Where a Lewis acid meets a base such as NH3 or H2O, the barrier from their complex can be higher by 100 kJ/mol or more."], "members": [{"member": "H2, which leaves H on the centre and gives H–Cl", "note": "PBE0-D3(BJ) gave no saddle here that could be followed down to both sides, so for this barrier the structures and vibrations of the saddle and the reactants are ωB97M-V's. In enthalpy the saddle lies below the separate products, so parting those takes more than this barrier. Oxidative addition followed by reductive elimination, a common path on a centre with d electrons to spare, wasn't searched. The DFT code warned of NiCl2 in CCSD(T) (reference not lowest), so that method's value is less sure. CCSD(T) is unsure for the saddle, whose T1 diagnostic is 0.067. Its own record has more doubts.", "ωB97M-V": 112.0, "PBE0-D3(BJ)": 101.4, "r²SCAN-D4": 104.1, "ωB97M(2)": 114.3, "CCSD(T)": 119.0}, {"member": "SiH4, which leaves H on the centre and gives SiH3–Cl", "note": "In enthalpy the saddle lies below the separate products, so parting those takes more than this barrier. Oxidative addition followed by reductive elimination, a common path on a centre with d electrons to spare, wasn't searched. The DFT code warned of NiCl2 in CCSD(T) (reference not lowest), so that method's value is less sure. The DFT code warned of the saddle in CCSD(T) (other roots), so that method's value is less sure. Its own record has more doubts.", "ωB97M-V": 56.3, "PBE0-D3(BJ)": 45.5, "r²SCAN-D4": 45.3, "ωB97M(2)": 55.3, "CCSD(T)": 65.2}, {"member": "NH3, which leaves NH2 on the centre and gives H–Cl", "note": "In enthalpy the saddle lies below the separate products, so parting those takes more than this barrier. The DFT code warned of NiCl2 in CCSD(T) (reference not lowest), so that method's value is less sure. CCSD(T) is unsure for the saddle, whose T1 diagnostic is 0.046. Its own record has more doubts.", "ωB97M-V": 71.7, "PBE0-D3(BJ)": 64.6, "r²SCAN-D4": 66.1, "ωB97M(2)": 68.6, "CCSD(T)": 67.2}], "agreement": {"margin": 4.0, "all methods": {"on_each_member's_sign": {"agree": 3, "disagree": 0}, "on_each_pair's_order": {"agree": 2, "disagree": 0, "too_close_to_tell": 1}}, "PBE0-D3(BJ) against ωB97M-V": {"on_each_member's_sign": {"agree": 3, "disagree": 0}, "on_each_pair's_order": {"agree": 3, "disagree": 0}, "mean_difference": -9.5, "mean_absolute_difference_as_percent_of_the_mean_size": 11.9, "mean_absolute_difference_in_changes_between_members_as_percent_of_their_mean_size": 6.6}, "r²SCAN-D4 against ωB97M-V": {"on_each_member's_sign": {"agree": 3, "disagree": 0}, "on_each_pair's_order": {"agree": 3, "disagree": 0}, "mean_difference": -8.17, "mean_absolute_difference_as_percent_of_the_mean_size": 10.2, "mean_absolute_difference_in_changes_between_members_as_percent_of_their_mean_size": 9.7}, "ωB97M(2) against ωB97M-V": {"on_each_member's_sign": {"agree": 3, "disagree": 0}, "on_each_pair's_order": {"agree": 3, "disagree": 0}, "mean_difference": -0.6, "mean_absolute_difference_as_percent_of_the_mean_size": 2.7, "mean_absolute_difference_in_changes_between_members_as_percent_of_their_mean_size": 9.7}, "CCSD(T) against ωB97M-V": {"on_each_member's_sign": {"agree": 3, "disagree": 0}, "on_each_pair's_order": {"agree": 2, "disagree": 0, "too_close_to_tell": 1}, "mean_difference": 3.8, "mean_absolute_difference_as_percent_of_the_mean_size": 8.5, "mean_absolute_difference_in_changes_between_members_as_percent_of_their_mean_size": 24.1}}}]}